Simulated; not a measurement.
{"formula": "Ca2LaNbO6", "space_group": "P2_1/c", "property": "electric field gradients and quadrupole couplings", "method": {"name": "r²SCAN", "program": "dft", "known_error": "In our tests on 74 crystals, 83 quadrupole couplings of various elements lay typically 10% from the measured ones, and within 25% four times in five, though small ones can be far off."}, "notes": ["The gradients are for atoms at rest. Vzz is the tensor's principal value of largest size. A coupling is the size of eQVzz/h, for the isotope's tabulated quadrupole moment Q (Stone, IAEA, INDC(NDS)-0833, 2021). A site's number counts its element's sites in the structure's order.", "The remaining notes are on the crystal's structure and ground state.", "The crystal lies 68 meV per atom above another structure of this formula, one built by analogy with a form of Ca₂NdNbO₆, in space group Pc.", "In a wide-gap oxide of Ti, V, Nb, Ta, Mo or W, the gap in r²SCAN is typically 0 to 15% below the measured edge of absorption, by our tests."], "caution": "Some of these results are doubtful; see the notes after them.", "values": {"sites": {"Ca": {"Vzz_1e21_V_per_m2": -3.23, "asymmetry": 0.74, "isotope": "43Ca", "quadrupole_coupling_size_MHz": 3.18, "highest_NQR_line_MHz": 0.643}, "La": {"Vzz_1e21_V_per_m2": -16.3, "asymmetry": 0.67, "isotope": "139La", "quadrupole_coupling_size_MHz": 81.0, "highest_NQR_line_MHz": 16.5}, "Nb": {"Vzz_1e21_V_per_m2": -4.2, "asymmetry": 0.73, "Vzz_axis": "at 14° to its shortest bond (to O)", "isotope": "93Nb", "quadrupole_coupling_size_MHz": 32.5, "highest_NQR_line_MHz": 5.17}, "O1": {"Vzz_1e21_V_per_m2": -0.51, "asymmetry": 0.84, "isotope": "17O", "quadrupole_coupling_size_MHz": 0.313, "highest_NQR_line_MHz": 0.085}, "O2": {"Vzz_1e21_V_per_m2": 1.83, "asymmetry": 0.58, "isotope": "17O", "quadrupole_coupling_size_MHz": 1.13, "highest_NQR_line_MHz": 0.322}, "O3": {"Vzz_1e21_V_per_m2": -1.46, "asymmetry": 0.59, "isotope": "17O", "quadrupole_coupling_size_MHz": 0.904, "highest_NQR_line_MHz": 0.256}}}, "structure": {"cell": {"a": 5.643, "b": 5.998, "c": 10.029, "beta": 124.75}, "sites": [["Ca", "4e", 0.244, 0.0496, 0.7332], ["La", "2a", 0, 0, 0], ["Nb", "2d", 0.5, 0, 0.5], ["O", "4e", 0.1541, 0.0779, 0.2774], ["O", "4e", 0.2485, 0.6658, 0.0441], ["O", "4e", 0.4243, 0.2243, 0.087]], "relaxed_in": "r²SCAN", "starting_structure": "a calculated one from the Open Quantum Materials Database"}, "ground_state": {"method": "r²SCAN", "program": "dft", "energy_above_hull_meV_per_atom": 68, "magnetic_order": "none"}, "notes_on_the_results": {"notes": ["By Löwdin's projections, Nb's d orbitals hold 3.04 electrons, and dxy + dx²−y² − (dxz + dyz)/2 − dz² is −0.01, with z along the axis of Vzz. These counts move charge from anions to cations, so they compare only between sites with like neighbours, and to about 0.03 electron. A positive imbalance makes Vzz more positive, but uneven p orbitals, which aren't counted, often outweigh it.", "Where the asymmetry is near 1, Vzz's sign and axis say little."]}, "run_times": {"this_property": ["r²SCAN single point with electric field gradients (20 atoms, 140 k-points): 11 s on 16 vCPUs (Intel Xeon).", "r²SCAN single point (20 atoms, 140 k-points): 13 s on 16 vCPUs (Intel Xeon).", "Together these used 6.4 vCPU-minutes."]}}